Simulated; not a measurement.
{"formula": "DyPt4In4", "space_group": "P6_3/mmc", "property": "phonon-limited electrical resistivity", "method": {"name": "Harmonic phonons and their coupling to the electrons by linear response in r²SCAN, without spin–orbit coupling, and then the Boltzmann equation, whose result our own script scales to the converged plasma energy", "program": "our DFT code", "known_error": "In our tests it gave 0.35 to 1.6 times the measured resistivities of 37 compounds, and typically 0.85 times, but no crystal in those tests has 4f moments."}, "notes": ["The mesh of phonons stands for a supercell 14 Å wide. The electrons' smearing of 0.4 eV, with which the phonons were calculated, can hide a weak charge-density wave. For the sums over the Fermi surface, the phonons and their coupling were interpolated onto a much denser mesh.", "The resistivity that is given without an axis is the inverse of the conductivity's mean over directions, the mean free path is a mean too, and the plasma energy a root mean square.", "The wire is a square one along the best of three directions at right angles, whose walls scatter every electron diffusely. Wires in other directions may differ: in our two tests on cubic metals, they gave up to 7% more in NiAl, and about twice as much in ReO₃.", "The 4f moments of Dy, which would scatter the carriers too, are left out. Spin–orbit coupling is left out, which may matter with Pt.", "In our tests on 20 superconductors, λ in r²SCAN was typically 1.5 times the value inferred from experiment.", "The remaining notes are on the crystal's structure and ground state.", "Dy is calculated as trivalent, with its 4f electrons held in the core, so their moment and levels are left out. Its PAW file is pslibrary's, regenerated with an added f projector that was set by agreement with VASP.", "The ground state's values with spin–orbit coupling are our DFT code's without it, plus the changes that VASP finds in r²SCAN, since our DFT code can't add it with our PAW files that hold 4f electrons in the core."], "caution": "Some of these results are doubtful; see the notes after them.", "values": {"resistivity_300K_microohm_cm": 15, "resistivity_by_axis_300K_microohm_cm": {"a": 11, "c": 45}, "resistivity_rise_300K_percent_per_K": 0.35, "resistivity_77K_microohm_cm": 3.0, "resistivity_of_8nm_wire_along_best_of_three_axes_300K_microohm_cm": 22, "current_weighted_mean_free_path_300K_nm": 10, "drude_lifetime_300K_fs": 13, "electronic_thermal_conductivity_by_wiedemann_franz_300K_W_per_m_K": 50, "plasma_energy_eV": 5.1, "plasma_energy_by_axis_eV": {"a": 5.9, "c": 2.9}, "root_mean_square_fermi_speed_1e6_m_per_s": 0.74, "states_of_both_spins_at_fermi_level_per_eV_per_atom": 0.37, "electron_phonon_coupling_lambda": 0.32, "transport_electron_phonon_coupling": 0.33, "phonon_energy_below_which_half_of_the_transport_coupling_lies_meV": 10, "phonon_energy_below_which_half_of_the_resistivity_at_77K_lies_meV": 9.3}, "structure": {"cell": {"a": 4.564, "c": 20.041}, "sites": [["Dy", "2c", "1/3", "2/3", 0.25], ["Pt", "4f", "1/3", "2/3", 0.0948], ["Pt", "4f", "1/3", "2/3", 0.6803], ["In", "4e", 0, 0, 0.1416], ["In", "4f", "1/3", "2/3", 0.5417]], "relaxed_in": "r²SCAN", "starting_structure": "a calculated one from the Materials Project"}, "ground_state": {"method": "r²SCAN", "program": "our DFT code", "energy_above_hull_meV_per_atom": 0, "magnetic_order_without_4f_moments": "none"}, "notes_on_the_results": {"notes": ["In μΩ cm, the resistivity is 1207 times the transport coupling, λ_tr, over the square of the plasma energy in eV, times 0.98 for how fully 300 K excites the phonons, and times 0.99 for the rest: the current favours the states that scatter least, and the bands change within kT of the Fermi level. The rise with temperature and the value at 77 K are by Ziman's formula, which at 77 K lay 10 to 80% above the full Boltzmann equation in our tests.", "The mean free path isn't scaled to the converged plasma energy, and its convergence with the mesh for the Fermi surface wasn't checked. With an eighth of the points on the mesh for the Fermi surface, the resistivity comes out within 1%, and the wire's differs by under 1%. The full mesh's density of states is within 3% of the converged one. The phonons' own mesh wasn't refined. The phonons were calculated directly at none of the wavevectors that would double the primitive cell, so an instability there could be missed."]}, "run_times": {"this_property": ["Our DFT code, r²SCAN single point (18 atoms, 50 k-points): 16 s on 4 vCPUs (Intel Xeon).", "Our DFT code, r²SCAN single point (18 atoms, 363 k-points): 10 s on 16 vCPUs (AMD EPYC).", "Our DFT code, r²SCAN relaxation, 2 runs (18 atoms, 3 steps): 13 s (128 k-points) and 15 s (363 k-points) on 16 vCPUs (AMD EPYC).", "Our DFT code, r²SCAN DFPT electron–phonon coupling with its ground state, Boltzmann resistivity and Eliashberg equations (18 atoms, 72 k-points, 9-point q-mesh, 1,944-point fine k- and q-mesh): 32 min on 60 vCPUs (Intel Xeon).", "Together these used 32 vCPU-hours."]}}